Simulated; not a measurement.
{"formula": "Rb2NbOF5", "space_group": "I4mm", "property": "effective masses", "method": {"name": "r²SCAN without spin–orbit coupling or phonons, as the bare bands' conductivity masses, averaged over each edge's carriers at 300 K", "program": "The DFT code and BoltzTraP2 26.3.1"}, "notes": ["A carrier's mass is the harmonic mean over directions.", "The distance to the next band is the least at one k-point, among the states within 0.1 eV of the edge.", "A density-of-states mass gives the effective density of states at 300 K, and can lie under the conductivity mass where a band isn't parabolic.", "Values are capped at 50 mₑ. A heavier mass is only rough, and the interpolation's noise can make it far too light.", "Coordinates of k are in the reciprocal axes of the conventional cell.", "The remaining notes are on the crystal's structure and ground state.", "In a wide-gap oxide of Ti, V, Nb, Ta, Mo or W, the gap in r²SCAN is typically 0 to 15% below the measured edge of absorption, by our tests."], "caution": "Some of these results are doubtful; see the notes after them.", "values": {"electron_mass_mₑ": 19, "electron_masses_by_direction_mₑ": {"in the ab plane": 13, "along c": "over 50"}, "electron_density_of_states_mass_mₑ": 16, "effective_density_of_conduction_states_at_300_K_per_cm3": 1.5e+21, "conduction_bottom_at": "Γ", "distance_to_the_next_conduction_band_eV": 0.84, "hole_mass_mₑ": "over 50", "hole_masses_by_direction_mₑ": {"in the ab plane": "over 50", "along c": "over 50"}, "hole_density_of_states_mass_mₑ": 38, "effective_density_of_valence_states_at_300_K_per_cm3": 5.9e+21, "valence_top_at": "zone-boundary point k = (0.5, 0.5, 0)", "distance_to_the_next_valence_band_eV": 0.13}, "structure": {"cell": {"a": 5.991, "c": 9.407}, "sites": [["Rb", "4b", 0, 0.5, 0], ["Nb", "2a", 0, 0, 0.2525], ["O", "2a", 0, 0, 0.4395], ["F", "2a", 0, 0, 0.0301], ["F", "8c", 0.2286, 0.2286, 0.2292]], "relaxed_in": "r²SCAN", "starting_structure": "a calculated one from the Alexandria database"}, "ground_state": {"method": "r²SCAN", "program": "dft", "energy_above_hull_meV_per_atom": 30, "magnetic_order": "none"}, "notes_on_the_results": {"notes": ["Electrons, whose edge lies at Γ: 13.2 mₑ in the ab plane and 380 along c, with a harmonic mean of 19.4. Their density-of-states mass, with all bands and valleys, is 15.6 mₑ. At the edge's own wavevector, the next band lies 1.00 eV higher. Among the states within 0.1 eV of the edge, that vertical distance falls to about 0.84 eV.", "Holes, whose edge lies at the zone-boundary point k = (0.5, 0.5, 0): 99 mₑ in the ab plane and 120 along c, with a harmonic mean of 100. Their density-of-states mass, with all bands and valleys, is 38.3 mₑ. At the edge's own wavevector, the next band lies 0.27 eV lower. Among the states within 0.1 eV of the edge, that vertical distance falls to about 0.13 eV.", "HSE06 puts the valence top near k = (0.25, 0.25, 0), so the holes' masses may differ from these."], "on_the_method": {"known_error": "We have no test on bands as narrow as its electrons' and holes', whose masses depend strongly on the functional, and whose real carriers often hop as small polarons."}}, "run_times": {"this_property": ["r²SCAN single point with band energies, 3 runs (9 atoms, 75 k-points): from 7 s (bands at 1 k-point) to 16 s (bands at 40 k-points) on 4 vCPUs (Intel Xeon), summing to 38 s.", "r²SCAN single point with band energies, 2 runs (9 atoms, 75 k-points, bands at 320 k-points): 18 to 19 s each on 16 vCPUs (Intel Xeon).", "BoltzTraP2, band interpolation and Boltzmann transport (9 atoms, 4 bands, 47 irreducible k-points): 5 s on 4 vCPUs (AMD EPYC).", "Together these used 13 vCPU-minutes."]}}